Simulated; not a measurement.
{"formula": "Na6Be8O11", "space_group": "P-1", "property": "effective masses", "method": {"name": "r²SCAN without spin–orbit coupling or phonons, as the bare bands' conductivity masses, averaged over each edge's carriers at 300 K", "program": "The DFT code and BoltzTraP2 26.3.1", "known_error": "We have no test on bands as narrow as its holes', whose masses depend strongly on the functional, and whose real carriers often hop as small polarons, while in our tests the electrons' masses of 12 semiconductors were 8% off HSE06's."}, "notes": ["A carrier's mass is the harmonic mean over directions.", "The distance to the next band is the least at one k-point, among the states within 0.1 eV of the edge.", "Coordinates of k are in the reciprocal axes of the conventional cell.", "The remaining notes are on the crystal's structure and ground state.", "The gap in r²SCAN is typically 20 to 30% too narrow, by our tests."], "structure": {"cell": {"a": 5.204, "b": 6.379, "c": 8.228, "alpha": 103.01, "beta": 94.43, "gamma": 103.22}, "sites": [["Na", "2i", 0.0337, 0.2584, 0.5812], ["Na", "2i", 0.1949, 0.7701, 0.7822], ["Na", "2i", 0.2208, 0.3866, 1.0003], ["Be", "2i", 0.1658, 0.9751, 0.1524], ["Be", "2i", 0.4447, 0.429, 0.3638], ["Be", "2i", 0.4642, 0.735, 0.2549], ["Be", "2i", 0.4763, 0.1364, 0.4493], ["O", "1a", 0, 0, 0], ["O", "2i", 0.2136, 0.7462, 0.149], ["O", "2i", 0.2589, 0.1723, 0.3115], ["O", "2i", 0.3311, 0.6124, 0.4914], ["O", "2i", 0.3633, 0.0501, 0.613], ["O", "2i", 0.4273, 0.4762, 0.7814]], "relaxed_in": "r²SCAN", "starting_structure": "a measured one from the Crystallography Open Database"}, "values": {"electron_mass_mₑ": 0.59, "electron_masses_by_direction_mₑ": {"at 29° from [10−1]": 0.48, "at 4° from [101]": 0.64, "at 16° from the normal to the ac plane": 0.7}, "electron_density_of_states_mass_mₑ": 0.59, "effective_density_of_conduction_states_at_300_K_per_cm3": 1.1e+19, "conduction_bottom_at": "Γ", "distance_to_the_next_conduction_band_eV": 2.37, "hole_mass_mₑ": 4.9, "hole_masses_by_direction_mₑ": {"at 16° from c": 2.5, "at 24° from [1−1−1]": 6.8, "at 24° from the normal to the bc plane": 16}, "hole_density_of_states_mass_mₑ": 8.7, "effective_density_of_valence_states_at_300_K_per_cm3": 6.4e+20, "valence_top_at": "near k = (0.36, 0.26, −0.04)", "distance_to_the_next_valence_band_eV": 0.02}, "ground_state": {"method": "r²SCAN", "program": "dft", "energy_above_hull_meV_per_atom": 4, "magnetic_order": "none"}, "run_times": {"this_property": ["r²SCAN single point with band energies, 6 runs (25 atoms, 48 k-points): from 5 s (bands at 1 k-point) to 19 s (bands at 290 k-points) on 16 vCPUs (AMD EPYC), summing to 84 s.", "BoltzTraP2, band interpolation and Boltzmann transport (25 atoms, 6 bands, 628 irreducible k-points): 8 s on 4 vCPUs (AMD EPYC).", "Together these used 23 vCPU-minutes."]}}